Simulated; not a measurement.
{"formula": "Si2ON2", "space_group": "Cmc2_1", "property": "point defect", "of": {"defect": "interstitial Fe"}, "method": {"name": "r²SCAN supercell at one k-point, searched from several starting structures in PBEsol, corrected for its size, and set against HSE06's band edges", "program": "VASP 6.6.1, with our DFT code for the band edges and the permittivity, and pydefect 0.10.1 for the correction", "known_error": "Twenty-nine levels of Ti to Cu, nearly all in tetrahedral semiconductors, were 0.2 eV from measured ones on average, but both in gaps of over 3.5 eV were 0.8 too high; formation energies were 0.5 eV off for Schottky and Frenkel pairs, nearly all in halides, and a like calculation of neutral oxygen vacancies was 0.8 eV off."}, "notes": ["Charges from +4 to −4 were calculated, in a supercell of 80 atoms whose images lie 10.5 Å apart. There, at one mean-value k-point, away from Γ, VASP relaxed 68 defect structures with PBEsol, and then, with r²SCAN, the best at each charge that the defect held. A relaxation stops, often at its first step in the second functional, once it is predicted to gain under 4 meV more in the first or 8 meV in the second, and that gain is counted. One that runs out of steps may have up to 50 meV left. The size correction (after Kumagai and Oba) uses a static permittivity of 5.3 to 6.4 by axis.", "Where Fe has a partly filled d or f shell, its levels are less sure, since r²SCAN misplaces such a shell.", "Only its likeliest places were calculated, so a lower one may have been missed. Only the nearest neighbours are listed, so longer bonds may be left out.", "The remaining notes are on the crystal's structure and ground state.", "The gap in r²SCAN is typically 20 to 30% too narrow, by our tests."], "caution": "Some of these results are doubtful; see the notes after them.", "structure": {"cell": {"a": 8.885, "b": 5.501, "c": 4.856}, "sites": [["Si", "8b", 0.1768, 0.1506, 0], ["O", "4a", 0, 0.2108, 0.0513], ["N", "8b", 0.2183, 0.1241, 0.6552]], "relaxed_in": "r²SCAN", "starting_structure": "a measured one from the Crystallography Open Database"}, "values": {"stable_charges": null, "transition_levels": null, "formation_energy_with_fermi_level_at_valence_band_top_eV": null, "formation_energy_with_fermi_level_in_mid_gap_eV": null}, "ground_state": {"method": "r²SCAN", "program": "our DFT code", "energy_above_hull_meV_per_atom": 0, "magnetic_order": "none"}, "notes_on_the_results": {"notes": ["The band edges are HSE06's, by our DFT code, 6.6 eV apart. Aligned by the mean electrostatic potential, HSE06's valence-band top lies 0.71 eV below r²SCAN's, and its conduction-band bottom 0.27 eV above r²SCAN's, whose gap is 5.63 eV with the supercell's settings. Unless it is said below, a deep level stays put while those edges move, so its depth changes by that edge's shift.", "The defect's levels aren't settled, since at a charge of +3 a run didn't finish or didn't settle.", "The study goes on without counting those runs of the defect, so none of the numbers below is settled. That leaves no calculated state at a charge of +3, though one there may be stable. It may lie far lower, so any formation energy below may be far too high, and any charge beyond those that were calculated is a guess. As the Fermi level rises through the gap, the defect's charge goes from +2 to +1, then −1, then −2, then −3. (+2/+1) lies 2.34 eV above the valence-band top and 4.27 eV below the conduction-band bottom. (+1/−1) lies 4.56 eV above the valence-band top and 2.04 eV below the conduction-band bottom. It takes more than one electron at once, but there the charge 0 lies 0.08 eV higher, so near that a negative U isn't shown. (−1/−2) lies 5.40 eV above the valence-band top and 1.20 eV below the conduction-band bottom. (−2/−3) lies 5.98 eV above the valence-band top and 0.62 eV below the conduction-band bottom.", "At a charge of +2, with four unpaired electrons and 94% of the atoms' spin on one Fe, it has 3 O at 2.12 to 2.39 Å and 2 N at 2.26 Å. At a charge of +1, with three unpaired electrons and 97% of the atoms' spin on one Fe, it has 2 O at 2.20 to 2.30 Å and 2 N at 2.30 Å. At a charge of −1, with one unpaired electron and 83% of the atoms' spin on one Fe, it has 2 N at 1.99 Å, 2 Si at 2.20 Å and 1 O at 2.28 Å, and one O atom has moved 1.2 Å away from it. At a charge of −2, it has 2 N at 2.00 Å and 4 Si at 2.25 to 2.30 Å, and 2 O atoms have moved 0.8 to 1.0 Å away from it. At a charge of −3, with one unpaired electron and 86% of the atoms' spin on one Fe, it has 2 N at 2.02 Å and 4 Si at 2.21 to 2.26 Å, and 2 O atoms have moved 1.0 to 1.1 Å away from it.", "Formation energy, not settled: 3.51 eV with the Fermi level in mid-gap (−2.13 eV at the valence-band top and 0.90 eV at the conduction-band bottom), under the conditions of growth that favour the defect most, with a chemical potential, counted from the element at 0 K, of 0.00 eV for Fe, in equilibrium with elemental Fe. Where the energy is below zero, the defect would form until it had moved the Fermi level.", "At a charge of +2 the defect can capture an electron from the conduction-band bottom, which frees 4.27 eV. Its luminescence isn't settled, since its levels aren't, so these numbers are only for information. The atoms then move, by 2.2 amu^½ Å in mass-weighted distance, and give 0.96 eV to phonons, so the emission peaks at 3.31 eV. Of that relaxation, 0.29 eV is the correction for the cell's size, mostly for the ions' polarisation beyond it. The motion and its forces are only those within the cell. By the forces that set off that motion, the phonons' mean energy is 63 meV, and so the Huang–Rhys factor is 15. That makes the band 0.58 eV wide at half its height in the cold, and 0.63 eV at 300 K. The two states' parabolas cross 2.9 eV up, which is the classical barrier to capture without light. Any error in HSE06's gap passes into these energies.", "No functional gave this defect settled charges or levels, so there are none to compare. The defect wasn't calculated in DD-RSH-CAM."]}, "run_times": {"this_property": ["Our DFT code, r²SCAN single point (10 atoms, 72 k-points): 4 s on 4 vCPUs (AMD EPYC).", "Our DFT code, HSE06 single point with band energies (10 atoms, 60 k-points, bands at 2 k-points): 28 s on 16 vCPUs (AMD EPYC).", "Our DFT code, r²SCAN single point with band energies (10 atoms, 180 k-points, bands at 4 k-points): 5 s on 4 vCPUs (AMD EPYC).", "Our DFT code, r²SCAN DFPT Γ-point phonons, permittivity and Born charges with their ground state (10 atoms, 72 k-points, further k-points of its own for the field's response): 14 s on 16 vCPUs (AMD EPYC).", "pydefect, finite-size charge corrections, 73 runs: 1 to 4 s each on 4 vCPUs, summing to 2.9 min.", "Its runs, timed or not, include those on the perfect crystal, and any on an element, but not those behind its hull of competing phases."]}}